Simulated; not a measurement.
{"formula": "CuF3", "space_group": "R-3c", "property": "band gap and magnetic moments under pressure", "method": {"name": "r²SCAN, from cells of slightly less and more volume with the shape and atoms relaxed, at 0 K", "program": "dft", "known_error": "In our tests of r²SCAN on nine mostly stiff crystals without moments, the gap's dE/d ln V was on average 1.0 eV from the measured one and its dE/dP 7 meV per GPa, though a soft crystal's error per GPa can be many times that, and those tests say nothing of a magnet's slopes."}, "notes": ["The remaining notes are on the crystal's structure and ground state.", "r²SCAN can choose the wrong magnetic order, or give one to a crystal that really has none."], "caution": "Some of these results are doubtful; see the notes after them.", "structure": {"cell": {"a": 4.855, "c": 13.008}, "sites": [["Cu", "6b", 0, 0, 0], ["F", "18e", 0.3713, 0, 0.25]], "relaxed_in": "r²SCAN", "starting_structure": "a calculated one, made by putting other elements into a structure from the Materials Project or the Crystallography Open Database and relaxing it with the learned potential PET-OMat"}, "values": {"gap_slope_with_pressure_meV_per_GPa": 28.0, "gap_slope_with_log_volume_eV": -1.23, "least_direct_gap_slope_with_log_volume_eV": -0.57, "log_moment_slope_with_log_volume": -0.36, "hydrostatic_bulk_modulus_GPa": 43.9}, "ground_state": {"method": "r²SCAN", "program": "dft", "energy_above_hull_meV_per_atom": 0, "band_gap_eV": 1.83, "magnetic_order": "antiferromagnetic"}, "notes_on_the_results": {"notes": ["With 2% less and more volume (steps of 0.02 in ln V), and the shape and atoms relaxed, in the same magnetic order, the pressure changes by +0.92 and −0.84 GPa, which is a bulk modulus of 43.9 GPa. Each 1% of volume changes a by 0.51% and c by −0.01%.", "The r²SCAN gap changes by +23 meV when squeezed and by −26 meV when stretched, so dE/d ln V is −1.23 eV and dE/dP is 28.0 meV per GPa.", "The least direct gap changes by +11 meV when squeezed and by −12 meV when stretched, so its dE/d ln V is −0.57 eV and its dE/dP is 12.9 meV per GPa.", "The integral of the spin density's size, which is 0.39 μB per atom, changes by +0.70% when squeezed and by −0.76% when stretched, so d ln m/d ln V is −0.36.", "A slope of under 1 eV in the volume is within the method's error, so even its sign is unsure.", "The remaining notes are on the crystal's structure and ground state.", "Without a U, the gap in r²SCAN of a compound with moments on an open d shell can be several times too narrow."]}, "run_times": {"this_property": ["r²SCAN relaxation in a fixed cell, 5 runs (8 atoms, 432 k-points, spin-polarised): from 7 s (1 step) to 17 s (3 steps) on 16 vCPUs, summing to 54 s.", "r²SCAN single point with band energies, 3 runs (8 atoms, 432 k-points, bands at 45 k-points, spin-polarised): 17 to 27 s each on 4 vCPUs (AMD EPYC), summing to 67 s.", "Together these used 19 vCPU-minutes."]}}